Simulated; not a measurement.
{"formula": "La2TeI2", "space_group": "R-3m", "property": "shifts of the vibrations at Γ with pressure", "method": {"name": "harmonic modes at Γ, from force constants by displacements in r²SCAN+rVV10, in cells with 2% less and more volume, with the shape and atoms relaxed", "program": "The DFT code, with our own scripts for the modes and their slopes", "known_error": "In our only test on a metal, Sb, the slope was nearly twice the measured one, while in 14 insulators without moments, half of 62 measured slopes, all under 10 cm⁻¹ per GPa, were met within 0.4."}, "notes": ["A Grüneisen parameter is −d ln ν/d ln V, and a slope is that times the frequency over the bulk modulus, both at zero pressure and 0 K.", "In our tests, two codes' Grüneisen parameters differed by up to 0.15 for lines above 170 cm⁻¹, and mostly by up to 0.4 for those from 90 to 150, and none under 90 was compared. For a line near 90 cm⁻¹ that pressure softens fast, they were −5.9 and −4.4.", "In our tests on 20 non-magnetic metals in r²SCAN, 1.5 times the k-points along each axis changed the highest line's Grüneisen parameter by 3% or less in 18, and by 10 and 14% in the other two.", "The k-points can move a metal's low modes far: in our tests a denser mesh raised one by half in one metal, and made a large imaginary one real in another.", "The values leave out spin–orbit coupling."], "caution": "Some of these results are doubtful; see the notes after them.", "values": {"highest_mode_slope_cm-1_per_GPa": 4.4, "highest_mode_gruneisen_parameter": 0.6, "least_gruneisen_parameter_of_modes_from_50_cm-1": 0.6, "modes": [{"frequency_cm-1": 55, "symmetry": "Eg", "allowed_in": "Raman", "gruneisen_parameter": 1.6, "slope_cm-1_per_GPa": 3.8, "kinetic_energy_and_motion": "I 78%, La 22%"}, {"frequency_cm-1": 72, "symmetry": "A1g", "allowed_in": "Raman", "gruneisen_parameter": 2.0, "slope_cm-1_per_GPa": 6.6, "kinetic_energy_and_motion": "I 71%, La 29%"}, {"frequency_cm-1": 83, "symmetry": "Eu", "allowed_in": "infrared", "gruneisen_parameter": 0.8, "slope_cm-1_per_GPa": 3.1, "kinetic_energy_and_motion": "I 61%, Te 20%, La 19%; stretches La–I"}, {"frequency_cm-1": 106, "symmetry": "A2u", "allowed_in": "infrared", "gruneisen_parameter": 0.6, "slope_cm-1_per_GPa": 2.9, "kinetic_energy_and_motion": "I 57%, Te 32%; stretches La–I"}, {"frequency_cm-1": 109, "symmetry": "Eg", "allowed_in": "Raman", "gruneisen_parameter": 0.8, "slope_cm-1_per_GPa": 4.2, "kinetic_energy_and_motion": "La 78%, I 22%; stretches La–I"}, {"frequency_cm-1": 148, "symmetry": "A1g", "allowed_in": "Raman", "gruneisen_parameter": 0.8, "slope_cm-1_per_GPa": 5.2, "kinetic_energy_and_motion": "La 71%, I 29%; stretches La–I"}, {"frequency_cm-1": 164, "symmetry": "A2u", "allowed_in": "infrared", "gruneisen_parameter": 0.7, "slope_cm-1_per_GPa": 5.3, "kinetic_energy_and_motion": "Te 49%, La 46%; stretches La–Te"}, {"frequency_cm-1": 165, "symmetry": "Eu", "allowed_in": "infrared", "gruneisen_parameter": 0.6, "slope_cm-1_per_GPa": 4.4, "kinetic_energy_and_motion": "Te 61%, La 39%; stretches La–Te"}], "bulk_modulus_GPa": 22, "percent_change_of_axes_for_1_percent_of_volume": {"a": 0.25, "c": 0.51}}, "structure": {"cell": {"a": 4.517, "c": 32.745}, "sites": [["La", "6c", 0, 0, 0.3876], ["Te", "3a", 0, 0, 0], ["I", "6c", 0, 0, 0.2172]], "relaxed_in": "r²SCAN+rVV10", "starting_structure": "a calculated one from the Materials Project"}, "ground_state": {"method": "r²SCAN+rVV10", "program": "dft", "energy_above_hull_meV_per_atom": 0, "magnetic_order": "none"}, "notes_on_the_results": {"notes": ["If it's really a metal, free electrons largely hide the infrared lines.", "A separate calculation of its harmonic spectrum, by frozen waves, found no imaginary mode at its own wavevectors."]}, "run_times": {"this_property": ["r²SCAN+rVV10 relaxation in a fixed cell, 7 runs (5 atoms, 578 k-points): from 11 s (2 steps) to 23 s (4 steps) on 16 vCPUs (Intel Xeon), summing to 1.7 min.", "r²SCAN+rVV10 finite-difference Γ-point phonons with their ground state, 3 runs (5 atoms, 578 k-points): 2.7 to 4.1 min each on 16 vCPUs (Intel Xeon), summing to 9.9 min.", "Together these used 3.1 vCPU-hours."]}}